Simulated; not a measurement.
{"formula": "Ba4In2P", "space_group": "I4/mmm", "property": "magnetic moments under pressure", "method": {"name": "r²SCAN, from cells of slightly less and more volume with the shape and atoms relaxed, at 0 K", "program": "dft", "known_error": "In our tests of r²SCAN on three strongly magnetic metals, the net moment's fall with pressure was within 12% of the measured one in two of them, but three times too small in YFe₂, and in 29 crystals whose d ln m/d ln V was 1 or more, another meta-GGA found no magnetic order in half, and typically differed by a factor of two in the rest."}, "caution": "Some of these results are doubtful; see the notes after them.", "structure": {"cell": {"a": 5.491, "c": 17.793}, "sites": [["Ba", "8g", 0, 0.5, 0.1109], ["In", "4e", 0, 0, 0.2577], ["P", "2a", 0, 0, 0]], "relaxed_in": "r²SCAN", "starting_structure": "a calculated one from the Alexandria database"}, "values": {"log_moment_slope_with_log_volume": 3.26, "hydrostatic_bulk_modulus_GPa": 24.0}, "ground_state": {"method": "r²SCAN", "program": "dft", "energy_above_hull_meV_per_atom": 95, "magnetic_order": "ferromagnetic", "kind_of_order_is_decided_in_this_method": false}, "notes_on_the_results": {"notes": ["With 2% less and more volume (steps of 0.02 in ln V), and the shape and atoms relaxed, in the same magnetic order, the pressure changes by +0.49 and −0.47 GPa, which is a bulk modulus of 24.0 GPa. Each 1% of volume changes a by 0.48% and c by 0.04%.", "The integral of the spin density's size, which is 0.14 μB per atom, changes by −7.30% when squeezed and by +5.75% when stretched, so d ln m/d ln V is 3.26. The net moment changes by −0.055 and +0.043 μB per formula unit.", "Its elastic constants didn't settle whether the structure is mechanically stable, and these results are for it with its symmetry kept.", "The remaining notes are on the crystal's structure and ground state.", "The magnetic order is undecided, since the lowest states are too close to rank with confidence. DFT often gives a metal weak moments that the real one lacks, so this one's may not be real."]}, "run_times": {"this_property": ["r²SCAN relaxation in a fixed cell, 7 runs (7 atoms, 392 k-points, spin-polarised): from 18 s (1 step) to 42 s (2 steps) on 16 vCPUs (Intel Xeon), summing to 3.1 min."]}}